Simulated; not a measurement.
{"formula": "AgF", "space_group": "P6_3/mmc", "property": "Seebeck coefficient against doping and temperature", "of": {"carriers": "holes"}, "method": {"name": "Boltzmann equation at a constant relaxation time, on HSE06's bands with spin–orbit coupling, as our own script fitted them to its levels and r²SCAN's", "program": "The DFT code and BoltzTraP2 26.3.1", "known_error": "In our tests on 16 doped crystals with gaps under 1 eV in r²SCAN, it missed 66 measured coefficients by 20 μV/K in the median, and nine in ten by under 70."}, "notes": ["BoltzTraP2 interpolated the bands from 139 k-points that symmetry leaves distinct, and misses further points near the edges by about 1 meV.", "Each mass is that of one parabolic band with as many holes and the same conductivity or Seebeck coefficient.", "The values without an axis are for grains of all orientations side by side.", "While one sign of carrier conducts, the coefficient depends on how the relaxation time changes with energy, and not on its length. The second set of values has scattering in proportion to the density of states, which in doped crystals missed measurements by more, nearly always falling short, and sometimes had the wrong sign.", "Doping only moves the Fermi level in the static crystal's bands, which is crude at 10²¹ per cm³. Phonon drag and polarons are left out, and whether the crystal can be so doped or so heated isn't calculated.", "The remaining notes are on the crystal's structure and ground state.", "r²SCAN puts Cu's and Ag's filled d levels too high, so such a compound's gap is typically 1 to 2 eV too narrow, and can close."], "caution": "Some of these results are doubtful; see the notes after them.", "values": {"net_doping_per_cm3": [1e+18, 1e+19, 1e+20, 1e+21], "seebeck_coefficient_microvolt_per_K": {"300 K": [755, 557, 361, 176], "600 K": [833, 634, 436, 241], "900 K": [857, 675, 477, 280]}, "seebeck_coefficient_with_scattering_by_density_of_states_microvolt_per_K": {"300 K": [683, 486, 293, 137], "600 K": [795, 597, 400, 211], "900 K": [143, 632, 445, 249]}, "seebeck_coefficient_by_axis_microvolt_per_K": {"a": {"300 K": [744, 546, 350, 171], "600 K": [841, 643, 445, 253], "900 K": [854, 695, 498, 302]}, "c": {"300 K": [759, 561, 364, 177], "600 K": [830, 632, 433, 237], "900 K": [858, 668, 470, 272]}}, "conductivity_over_relaxation_time_1e18_per_ohm_m_s": {"300 K": [0.012, 0.12, 1.1, 11], "600 K": [0.0095, 0.095, 0.95, 9.2], "900 K": [0.0085, 0.084, 0.84, 8.2]}, "conductivity_over_relaxation_time_by_axis_1e18_per_ohm_m_s": {"a": {"300 K": [0.0043, 0.043, 0.42, 3.7], "600 K": [0.0035, 0.035, 0.35, 3.4], "900 K": [0.0034, 0.033, 0.33, 3.3]}, "c": {"300 K": [0.026, 0.26, 2.6, 24], "600 K": [0.022, 0.22, 2.2, 21], "900 K": [0.019, 0.19, 1.9, 18]}}, "undoped_seebeck_coefficient_microvolt_per_K": {"900 K": -581}, "undoped_seebeck_coefficient_with_scattering_by_density_of_states_microvolt_per_K": {"900 K": -769}, "undoped_seebeck_coefficient_by_axis_microvolt_per_K": {"a": {"900 K": -713}, "c": {"900 K": -390}}, "undoped_conductivity_over_relaxation_time_1e18_per_ohm_m_s": {"900 K": 0.0024}, "undoped_conductivity_over_relaxation_time_by_axis_1e18_per_ohm_m_s": {"a": {"900 K": 0.0021}, "c": {"900 K": 0.0029}}, "undoped_carriers_of_each_sign_per_cm3": {"900 K": 3.4e+16}, "fermi_level_below_the_valence_band_top_eV": {"300 K": [-0.16, -0.1, -0.04, 0.03], "600 K": [-0.38, -0.26, -0.14, -0.01], "900 K": [-0.62, -0.44, -0.26, -0.08]}, "conductivity_mass_in_electron_masses": {"300 K": [2.4, 2.4, 2.5, 2.7], "600 K": [3.0, 3.0, 3.0, 3.1], "900 K": [3.3, 3.3, 3.3, 3.4]}, "seebeck_mass_in_electron_masses": {"300 K": [7.6, 7.6, 7.6, 7.7], "600 K": [6.9, 6.9, 6.9, 6.8], "900 K": [6.3, 6.3, 6.3, 6.2]}, "highest_power_factor_over_relaxation_time_1e10_W_per_m_K2_s": {"300 K": 32, "600 K": 53, "900 K": 65}, "doping_at_that_power_factor_per_cm3": {"300 K": 1e+21, "600 K": 1e+21, "900 K": 1e+21}, "seebeck_coefficient_at_that_power_factor_microvolt_per_K": {"300 K": 176, "600 K": 241, "900 K": 280}, "gap_of_these_bands_eV": 1.43}, "structure": {"cell": {"a": 3.155, "c": 6.577}, "sites": [["Ag", "2c", "1/3", "2/3", 0.25], ["F", "2a", 0, 0, 0]], "relaxed_in": "r²SCAN", "starting_structure": "a calculated one from the Materials Cloud three-dimensional crystals database, as copied in the data set Massive Atomic Diversity"}, "ground_state": {"method": "r²SCAN", "program": "dft", "energy_above_hull_meV_per_atom": 0, "magnetic_order": "none"}, "notes_on_the_results": {"notes": ["The bands are r²SCAN's, corrected by a fit to HSE06's own levels at 56 k-points. Near the edges the fit misses a point that is left out of it by about 4 meV, on average.", "The bands have a gap of 1.43 eV, against a gap of 0.15 eV in r²SCAN with spin–orbit coupling.", "Within 0.3 eV of their top, the valence bands have maxima at M (3 valleys) and at M (3 valleys, 0.19 eV lower). Valleys with a barrier of under 15 meV between them count as one.", "The undoped crystal's own electrons and holes change the coefficient by 10 μV/K or more up to 10¹⁸ per cm³ at 900 K, and the second set's often at heavier doping and lower temperature too. Those values hang on the gap, and on giving electrons and holes the same relaxation time.", "The undoped values hang on the gap, and the coefficient above all on the assumption that electrons and holes have the same relaxation time. At 900 K they hold only for a perfect crystal, since a real one's defects can outnumber so few carriers. At 900 K the coefficient can be tens of μV/K off, since the sums count no state over 18 kT from the Fermi level. At 300 and 600 K the gap is too wide for the sums to give them.", "The highest power factor is sought among the dopings of 10¹⁷ to 10²¹ per cm³ that give the coefficient the carriers' own sign, and leave the Fermi level within 0.5 eV of the gap. At 300, 600 and 900 K it is still rising at one of those limits."]}, "run_times": {"this_property": ["r²SCAN+SOC single point with band energies, 5 runs (4 atoms, 405 k-points): from 8 s (bands at 6 k-points) to 16 s (bands at 100 k-points) on 4 vCPUs (AMD EPYC), summing to 58 s.", "Gaussian-process model of a hybrid's correction to the bands, 3 runs: 1 to 2 s each on 4 vCPUs (AMD EPYC), summing to 5 s.", "HSE06+SOC single point with band energies, 2 runs (4 atoms, 196 k-points, light settings): 40 s (bands at 14 k-points) and 44 s (bands at 18 k-points) on 16 vCPUs (AMD EPYC).", "BoltzTraP2, band interpolation and Boltzmann transport (4 atoms, 7 bands, 139 irreducible k-points): 9 s on 4 vCPUs (AMD EPYC).", "BoltzTraP2, band interpolation and search for valleys (4 atoms, 7 bands, 139 irreducible k-points): 3 s on 4 vCPUs (AMD EPYC).", "Together these used 27 vCPU-minutes."]}}